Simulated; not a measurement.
{"series": "recombinative desorption, as the reaction changes (crystal: GaAs; face: (110); cover of the other sites: none; site: two bonded surface atoms; strain: strained by +3.0% in its plane)", "what_changes": "the reaction", "about": "These values are gathered from the members' own records, and the series may have further members that aren't given here. A pair of members is compared in the methods that have both. The methods disagree on it if two put it in opposite orders, each by more than any stated margin, and it's otherwise too close to tell if one is within that margin. Signs are counted likewise. A percentage is null where the mean size is within the margin. Agreement between methods doesn't show that they're right.", "quantities": [{"quantity": "the barrier from the lowest earlier minimum on the surface to the saddle, in eV", "methods_and_checks": ["Plane-wave PAW DFT on slabs in the DFT code, with no zero-point terms. A learned potential proposed the structures, r²SCAN+rVV10 converged them, and any other method is a single point on those. This sort of step missed our check against measurements. Against 6 measured barriers to the desorption of H₂ from Si, Ge and diamond, and of HCl and HBr from Ge, with zero-point terms added and the lowest of our mechanisms for each, r²SCAN+rVV10 was off by 0.33 eV on average (15% of their mean size), and too high in 4. On the same structures the error was 0.34 eV (15%) in HSE06-D3(BJ), 0.43 eV (19%) in rev-vdW-DF2, 0.49 eV (21%) in RPBE. Of 8 differences over 0.3 eV between those cases, r²SCAN+rVV10 had the right sign in 8, and was off by 0.63 eV (39%) on average. Most of the references rest on desorption peaks with an assumed prefactor, and are uncertain by about 15%. The largest misses, on diamond, are each for one mechanism. RPBE has no dispersion term, so can put a state that dispersion binds, as it does a large adsorbed molecule, far too high. The methods' agreement is therefore also counted without it."], "members": [{"member": "CH₃* + H* → CH₄(g), at two bonded surface atoms (Ga–CH₃ and As–H)", "note": "Its own record lists a doubt.", "r²SCAN+rVV10": 1.58, "HSE06-D3(BJ)": 1.67, "rev-vdW-DF2": 1.5, "RPBE": 1.53, "ωB97M-V": 1.86}, {"member": "H* + H* → H₂(g), at two bonded surface atoms (Ga–H and As–H)", "note": "Its own record lists a doubt.", "r²SCAN+rVV10": 1.4, "HSE06-D3(BJ)": 1.47, "rev-vdW-DF2": 1.31, "RPBE": 1.31, "ωB97M-V": 1.67}], "agreement": {"margin": 0.03, "all methods but RPBE": {"on_each_member's_sign": {"agree": 2, "disagree": 0}, "on_each_pair's_order": {"agree": 1, "disagree": 0}}, "all methods": {"on_each_member's_sign": {"agree": 2, "disagree": 0}, "on_each_pair's_order": {"agree": 1, "disagree": 0}}, "HSE06-D3(BJ) against r²SCAN+rVV10": {"on_each_member's_sign": {"agree": 2, "disagree": 0}, "on_each_pair's_order": {"agree": 1, "disagree": 0}, "mean_difference": 0.08, "mean_absolute_difference_as_percent_of_the_mean_size": 5.4, "mean_absolute_difference_in_changes_between_members_as_percent_of_their_mean_size": 11.1}, "rev-vdW-DF2 against r²SCAN+rVV10": {"on_each_member's_sign": {"agree": 2, "disagree": 0}, "on_each_pair's_order": {"agree": 1, "disagree": 0}, "mean_difference": -0.085, "mean_absolute_difference_as_percent_of_the_mean_size": 5.7, "mean_absolute_difference_in_changes_between_members_as_percent_of_their_mean_size": 5.6}, "ωB97M-V against r²SCAN+rVV10": {"on_each_member's_sign": {"agree": 2, "disagree": 0}, "on_each_pair's_order": {"agree": 1, "disagree": 0}, "mean_difference": 0.275, "mean_absolute_difference_as_percent_of_the_mean_size": 18.5, "mean_absolute_difference_in_changes_between_members_as_percent_of_their_mean_size": 5.6}, "RPBE against r²SCAN+rVV10": {"on_each_member's_sign": {"agree": 2, "disagree": 0}, "on_each_pair's_order": {"agree": 1, "disagree": 0}, "mean_difference": -0.07, "mean_absolute_difference_as_percent_of_the_mean_size": 4.7, "mean_absolute_difference_in_changes_between_members_as_percent_of_their_mean_size": 22.2}}}, {"quantity": "the largest rise on the whole way from the reactants to the products, any desorption included, in eV", "methods_and_checks": ["Plane-wave PAW DFT on slabs in the DFT code, with no zero-point terms. A learned potential proposed the structures, r²SCAN+rVV10 converged them, and any other method is a single point on those. This sort of step missed our check against measurements. Against 6 measured barriers to the desorption of H₂ from Si, Ge and diamond, and of HCl and HBr from Ge, with zero-point terms added and the lowest of our mechanisms for each, r²SCAN+rVV10 was off by 0.33 eV on average (15% of their mean size), and too high in 4. On the same structures the error was 0.34 eV (15%) in HSE06-D3(BJ), 0.43 eV (19%) in rev-vdW-DF2, 0.49 eV (21%) in RPBE. Of 8 differences over 0.3 eV between those cases, r²SCAN+rVV10 had the right sign in 8, and was off by 0.63 eV (39%) on average. Most of the references rest on desorption peaks with an assumed prefactor, and are uncertain by about 15%. The largest misses, on diamond, are each for one mechanism. RPBE has no dispersion term, so can put a state that dispersion binds, as it does a large adsorbed molecule, far too high. The methods' agreement is therefore also counted without it."], "members": [{"member": "CH₃* + H* → CH₄(g), at two bonded surface atoms (Ga–CH₃ and As–H)", "note": "Its own record lists a doubt.", "r²SCAN+rVV10": 1.58, "HSE06-D3(BJ)": 1.67, "rev-vdW-DF2": 1.5, "RPBE": 1.53, "ωB97M-V": 1.86}, {"member": "H* + H* → H₂(g), at two bonded surface atoms (Ga–H and As–H)", "note": "Its own record lists a doubt.", "r²SCAN+rVV10": 1.4, "HSE06-D3(BJ)": 1.47, "rev-vdW-DF2": 1.31, "RPBE": 1.31, "ωB97M-V": 1.67}], "agreement": {"margin": 0.03, "all methods but RPBE": {"on_each_member's_sign": {"agree": 2, "disagree": 0}, "on_each_pair's_order": {"agree": 1, "disagree": 0}}, "all methods": {"on_each_member's_sign": {"agree": 2, "disagree": 0}, "on_each_pair's_order": {"agree": 1, "disagree": 0}}, "HSE06-D3(BJ) against r²SCAN+rVV10": {"on_each_member's_sign": {"agree": 2, "disagree": 0}, "on_each_pair's_order": {"agree": 1, "disagree": 0}, "mean_difference": 0.08, "mean_absolute_difference_as_percent_of_the_mean_size": 5.4, "mean_absolute_difference_in_changes_between_members_as_percent_of_their_mean_size": 11.1}, "rev-vdW-DF2 against r²SCAN+rVV10": {"on_each_member's_sign": {"agree": 2, "disagree": 0}, "on_each_pair's_order": {"agree": 1, "disagree": 0}, "mean_difference": -0.085, "mean_absolute_difference_as_percent_of_the_mean_size": 5.7, "mean_absolute_difference_in_changes_between_members_as_percent_of_their_mean_size": 5.6}, "ωB97M-V against r²SCAN+rVV10": {"on_each_member's_sign": {"agree": 2, "disagree": 0}, "on_each_pair's_order": {"agree": 1, "disagree": 0}, "mean_difference": 0.275, "mean_absolute_difference_as_percent_of_the_mean_size": 18.5, "mean_absolute_difference_in_changes_between_members_as_percent_of_their_mean_size": 5.6}, "RPBE against r²SCAN+rVV10": {"on_each_member's_sign": {"agree": 2, "disagree": 0}, "on_each_pair's_order": {"agree": 1, "disagree": 0}, "mean_difference": -0.07, "mean_absolute_difference_as_percent_of_the_mean_size": 4.7, "mean_absolute_difference_in_changes_between_members_as_percent_of_their_mean_size": 22.2}}}, {"quantity": "the reaction energy, in eV", "methods_and_checks": ["Plane-wave PAW DFT on slabs in the DFT code, with no zero-point terms. A learned potential proposed the structures, r²SCAN+rVV10 converged them, and any other method is a single point on those. This sort of step missed our check against measurements. Against 6 measured barriers to the desorption of H₂ from Si, Ge and diamond, and of HCl and HBr from Ge, with zero-point terms added and the lowest of our mechanisms for each, r²SCAN+rVV10 was off by 0.33 eV on average (15% of their mean size), and too high in 4. On the same structures the error was 0.34 eV (15%) in HSE06-D3(BJ), 0.43 eV (19%) in rev-vdW-DF2, 0.49 eV (21%) in RPBE. Of 8 differences over 0.3 eV between those cases, r²SCAN+rVV10 had the right sign in 8, and was off by 0.63 eV (39%) on average. Most of the references rest on desorption peaks with an assumed prefactor, and are uncertain by about 15%. The largest misses, on diamond, are each for one mechanism. RPBE has no dispersion term, so can put a state that dispersion binds, as it does a large adsorbed molecule, far too high. The methods' agreement is therefore also counted without it."], "members": [{"member": "CH₃* + H* → CH₄(g), at two bonded surface atoms (Ga–CH₃ and As–H)", "note": "Its own record lists a doubt.", "r²SCAN+rVV10": -0.08, "HSE06-D3(BJ)": -0.03, "rev-vdW-DF2": -0.23, "RPBE": -0.6, "ωB97M-V": -0.02}, {"member": "H* + H* → H₂(g), at two bonded surface atoms (Ga–H and As–H)", "note": "Its own record lists a doubt.", "r²SCAN+rVV10": 0.21, "HSE06-D3(BJ)": 0.25, "rev-vdW-DF2": 0.03, "RPBE": -0.12, "ωB97M-V": 0.28}], "agreement": {"margin": 0.03, "all methods but RPBE": {"on_each_member's_sign": {"agree": 0, "disagree": 0, "too_close_to_tell": 2}, "on_each_pair's_order": {"agree": 1, "disagree": 0}}, "all methods": {"on_each_member's_sign": {"agree": 0, "disagree": 1, "too_close_to_tell": 1}, "on_each_pair's_order": {"agree": 1, "disagree": 0}}, "HSE06-D3(BJ) against r²SCAN+rVV10": {"on_each_member's_sign": {"agree": 1, "disagree": 0, "too_close_to_tell": 1}, "on_each_pair's_order": {"agree": 1, "disagree": 0}, "mean_difference": 0.045, "mean_absolute_difference_as_percent_of_the_mean_size": 31.0, "mean_absolute_difference_in_changes_between_members_as_percent_of_their_mean_size": 3.4}, "rev-vdW-DF2 against r²SCAN+rVV10": {"on_each_member's_sign": {"agree": 1, "disagree": 0, "too_close_to_tell": 1}, "on_each_pair's_order": {"agree": 1, "disagree": 0}, "mean_difference": -0.165, "mean_absolute_difference_as_percent_of_the_mean_size": 113.8, "mean_absolute_difference_in_changes_between_members_as_percent_of_their_mean_size": 10.3}, "ωB97M-V against r²SCAN+rVV10": {"on_each_member's_sign": {"agree": 1, "disagree": 0, "too_close_to_tell": 1}, "on_each_pair's_order": {"agree": 1, "disagree": 0}, "mean_difference": 0.065, "mean_absolute_difference_as_percent_of_the_mean_size": 44.8, "mean_absolute_difference_in_changes_between_members_as_percent_of_their_mean_size": 3.4}, "RPBE against r²SCAN+rVV10": {"on_each_member's_sign": {"agree": 1, "disagree": 1}, "on_each_pair's_order": {"agree": 1, "disagree": 0}, "mean_difference": -0.425, "mean_absolute_difference_as_percent_of_the_mean_size": 293.1, "mean_absolute_difference_in_changes_between_members_as_percent_of_their_mean_size": 65.5}}}]}